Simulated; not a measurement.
{"formula": "Tl2GaPuBr6", "space_group": "P2_1/c", "property": "Bader charges", "method": {"name": "r²SCAN+U (U = 1 eV on Pu), with Bader's analysis of the density", "program": "our DFT code", "known_error": "In our tests on over 100 crystals, our DFT code's and VASP's mean charges of an element differed by 0.01 e in the median, and by about 0.3 e at most, in perchlorates, where our DFT code's match a calculation with all the electrons."}, "notes": ["A Bader charge is not an oxidation state: in a salt it's usually smaller, and in an alloy it also counts how the atoms share the space.", "Our own script averages the atoms' charges, and gives any maximum of the density on a bond between two like atoms of a non-metal or metalloid to those atoms.", "The values leave out spin–orbit coupling.", "The remaining notes are on the crystal's structure and ground state.", "r²SCAN+U can choose the wrong magnetic order, or give one to a crystal that really has none."], "caution": "The crystal's structure or ground state is in some doubt; see the notes after the results.", "structure": {"cell": {"a": 7.566, "b": 8.428, "c": 13.095, "beta": 121.98}, "sites": [["Tl", "4e", 0.2012, 0.0942, 0.7416], ["Ga", "2a", 0, 0, 0], ["Pu", "2d", 0.5, 0, 0.5], ["Br", "4e", 0.134, 0.1744, 0.4491], ["Br", "4e", 0.2713, 0.7032, 0.4358], ["Br", "4e", 0.3888, 0.0414, 0.255]], "relaxed_in": "r²SCAN+U (U = 1 eV on Pu)", "starting_structure": "a calculated one from the Alexandria database"}, "values": {"mean_charges_e": {"Tl": 0.72, "Ga": 0.7, "Pu": 1.93, "Br": -0.68}, "mean_basin_volumes_Å3": {"Tl": 33.1, "Ga": 24.3, "Pu": 21.4, "Br": 40.1}}, "ground_state": {"method": "r²SCAN+U", "program": "our DFT code", "energy_above_hull_meV_per_atom": 59, "magnetic_order": "ferromagnetic", "kind_of_order_is_decided_in_this_method": false}, "notes_on_the_results": {"notes": ["The remaining notes are on the crystal's structure and ground state.", "The ground state's moments on plutonium are the spins alone, without the orbital moments that spin–orbit coupling brings. The real moments on plutonium, and their order, may be quite different, or they may vanish.", "The magnetic order is undecided, since the lowest states are too close to rank with confidence. The spins lie 7.6 Å or more apart and hardly couple, so they would be paramagnetic at all but the lowest temperatures."]}, "run_times": {"this_property": ["Our DFT code, r²SCAN+U single point with Bader charges (20 atoms, 60 k-points, spin-polarised): 2.0 min on 16 vCPUs (Intel Xeon)."]}}